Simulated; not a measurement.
{"formula": "Cu3NbTe4", "space_group": "P-43m", "property": "point defect", "of": {"defect": "I on Te's site"}, "method": {"name": "r²SCAN+rVV10 supercell at one k-point, searched from several starting structures in PBEsol, corrected for its size, and set against HSE06's band edges", "program": "VASP 6.6.1, with our DFT code for the band edges and the permittivity, and pydefect 0.10.1 for the correction", "known_error": "Twenty donors' levels were 0.15 eV from measured ones on average, but the seven deeper than 0.1 eV were 0.4 off and the worst 1.4; formation energies were 0.5 eV off for Schottky and Frenkel pairs, nearly all in halides, and a like calculation of neutral oxygen vacancies was 0.8 eV off."}, "notes": ["Charges from +1 to −1 were calculated, in a supercell of 48 atoms whose images lie 10.2 Å apart. There, at one mean-value k-point, away from Γ, VASP relaxed eleven defect structures with PBEsol, and then, with r²SCAN+rVV10, the best at each charge that the defect held. A relaxation stops, often at its first step in the second functional, once it is predicted to gain under 4 meV more in the first or 8 meV in the second, and that gain is counted. One that runs out of steps may have up to 50 meV left. The size correction (after Kumagai and Oba) uses a static permittivity of 9.8.", "I₂ is taken as no richer than at 1000 K and 1 bar, and all else is at 0 K.", "The remaining notes are on the crystal's structure and ground state.", "r²SCAN+rVV10 puts Cu's and Ag's filled d levels too high, so such a compound's gap is typically 0.6 to 1.1 eV too narrow, and can close."], "caution": "Some of these results are doubtful; see the notes after them.", "structure": {"cell": {"a": 5.906}, "sites": [["Cu", "3c", 0, 0.5, 0.5], ["Nb", "1b", 0.5, 0.5, 0.5], ["Te", "4e", 0.2408, 0.2408, 0.2408]], "relaxed_in": "r²SCAN+rVV10", "starting_structure": "a calculated one from the Materials Project"}, "values": {"host_band_gap_eV": 1.52, "stable_charges": [1, 0], "further_charges_may_be_stable": true, "transition_levels": [{"charges": "+1/0", "above_valence_band_eV": 1.07, "below_conduction_band_eV": 0.45}], "formation_energy_with_fermi_level_at_valence_band_top_eV": {"+1": 0.57, "0": 1.65, "-1": 3.3}, "formation_energy_with_fermi_level_in_mid_gap_eV": 1.33, "growth_for_these_energies": {"favours_the_defect": "most", "chemical_potentials_from_elements_at_0_K_eV": {"I": -1.06, "Te": -0.49}, "in_equilibrium_with": ["elemental Cu", "I₂ gas at 1000 K and 1 bar", "solid NbTe₂ from the Materials Project"]}, "unpaired_electrons": {"+1": 0, "0": 1}, "capture_of_a_carrier": {"charge_before": 0, "captures": "hole", "zero_phonon_line_eV": 1.07, "relaxation_energy_eV": 0.08, "mean_phonon_energy_meV": null, "huang_rhys_factor": null, "classical_barrier_to_nonradiative_capture_eV": null, "emission_peak_if_radiative_eV": 0.99, "emission_width_at_300_K_eV": 0.15}}, "ground_state": {"method": "r²SCAN+rVV10", "program": "our DFT code", "energy_above_hull_meV_per_atom": 0, "magnetic_order": "none"}, "notes_on_the_results": {"notes": ["Aligned by the mean electrostatic potential, HSE06's valence-band top lies 0.34 eV below r²SCAN+rVV10's, and its conduction-band bottom 0.11 eV above r²SCAN+rVV10's, whose gap is 1.07 eV with the supercell's settings. These values leave out spin–orbit coupling, which narrows the ground state's gap by 0.08 eV. Unless it is said below, a deep level stays put while those edges move, so its depth changes by that edge's shift.", "No negative state was found to be stable in the gap (though the crossing (0/−1) lies only 0.14 eV inside the conduction band).", "At a charge of +1, it has 3 Cu at 2.69 Å and 1 Nb at 2.70 Å, where Te had 3 Cu at 2.59 Å and 1 Nb at 2.65 Å. At a charge of 0, with one unpaired electron and 66% of the atoms' spin on one Nb, it has 3 Cu at 2.70 to 2.78 Å and 1 Nb at 2.76 Å, where Te had 3 Cu at 2.59 Å and 1 Nb at 2.65 Å.", "At a charge of 0 the defect can capture a hole from the valence-band top, which frees 1.07 eV. The atoms then move, by 1.9 amu^½ Å in mass-weighted distance, and give 0.08 eV to phonons, so the emission peaks at 0.99 eV. They relax too little within the cell for the phonons' energy to be told from noise, but by a classical estimate the band is 0.15 eV wide at half its height at 300 K. As it came, that energy is 18 meV, for a Huang–Rhys factor of 4.5, which is only for information. The two states' parabolas cross 3.1 eV up, which is the classical barrier to capture without light. Any error in HSE06's gap passes into these energies. With so little relaxation the barrier can't be told from noise either. In our tests in GaN, this method's emission peaks were 0.15 to 0.9 eV too low.", "At a charge of −1 the extra electrons spread widely from each of the search's usual starting structures that settled in PBEsol, whose conduction band lies too low. So four distorted starting structures were relaxed again at a k-point where that band lies 0.18 eV higher. None gave a settled structure with those electrons localised in the gap. A DX centre isn't ruled out.", "At a charge of −1, where it isn't stable, the last carriers may be the band's own, which only so small a cell holds near the defect. Only the nearest neighbours are listed, so longer bonds may be left out."]}, "run_times": {"this_property": ["Our DFT code, r²SCAN single point, 2 runs (8 atoms): 13 s (256 k-points) and 15 s (54 k-points) on 4 vCPUs.", "Our DFT code, r²SCAN single point with band energies, 3 runs (8 atoms): from 7 s (54 k-points, bands at 19 k-points) to 11 s (5×5×5 k-mesh, bands at 4 k-points) on 4 vCPUs (Intel Xeon), summing to 26 s.", "Our DFT code, HSE06 single point with band energies (8 atoms, 5×5×5 k-mesh, bands at 5 k-points): 77 s on 16 vCPUs (AMD EPYC).", "Our DFT code, r²SCAN DFPT Γ-point phonons, permittivity and Born charges with their ground state (8 atoms, 5×5×5 k-mesh, further k-points of its own for the field's response): 90 s on 16 vCPUs (AMD EPYC).", "pydefect, finite-size charge corrections, 16 runs: 2 to 3 s each on 4 vCPUs (AMD EPYC), summing to 42 s.", "Its runs, timed or not, include those on the perfect crystal, and any on an element, but not those behind its hull of competing phases."]}}